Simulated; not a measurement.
{"formula": "LaF3", "space_group": "Pmmn", "property": "orbital make-up of the electronic states", "method": {"name": "r²SCAN, with Löwdin's projections of the states", "program": "our DFT code", "known_error": "In our tests on 61 crystals, our DFT code and VASP agreed within 0.05 eV on a centre and 1 point on a share nine times in ten, but another choice of orbitals often changes a share by 10 to 60% of itself, and typically moves a centre by 0.1 eV, or by 0.3 for an early metal's d and 0.7 for a metal's p."}, "notes": ["Our DFT code projects the states on free atoms' orbitals, made orthogonal by Löwdin's method, and our own script averages over energy, so counts and shares are approximate.", "A shell's centre is the mean energy of the middle 80% of its filled states, over all its element's atoms, and its marks are the means around their 10% and 90% points. Its count includes its share of the bonds, so a formally empty shell has one too.", "What a shell has below the lowest energy that is counted, as in the 2s bands of N, O and F, is left out, so its count can be short.", "Energies are from the valence-band top, and states are counted down to −12 eV. A shell may have gaps between its marks, so its centre is a mean and needn't be a level. Weight in a distant band can pull a mark far out, and the centre too.", "The shares of the highest filled and the lowest empty state are means over any states that are degenerate with them. Those within 0.3 eV can differ, since a flatter band nearby can outweigh that state.", "The rest of the states lies in shells that aren't named, such as most elements' outer s, or in no orbital, as between the atoms. Most metals' empty p shells aren't projected on, so their neighbours' counts and shares take in part of that weight.", "The d shell of La is wide enough to take in part of the neighbours' states, so its weight in the filled states can be too high.", "The f shell of La is empty in the free atom, so its count is mixed in from other states, and its weight in the filled states depends much on the projection.", "r²SCAN puts the empty f levels of La too low, so their share of the lowest empty states can be too high.", "The remaining notes are on the crystal's structure and ground state.", "The gap of a halide in r²SCAN is typically 25 to 35% too narrow, by our tests."], "caution": "The crystal's structure or ground state is in some doubt; see the notes after the results.", "structure": {"origin_choice": 2, "cell": {"a": 4.149, "b": 5.262, "c": 4.642}, "sites": [["La", "2a", 0.25, 0.25, 0.224], ["F", "2b", 0.25, 0.75, 0.116], ["F", "4e", 0.25, 0.0031, 0.6715]], "relaxed_in": "r²SCAN", "starting_structure": "a calculated one from the Materials Project"}, "values": {"filled_shells": {"La 5d": {"electrons_per_atom": 0.9, "centre_eV": -2.36, "lower_mark_eV": -3.2, "upper_mark_eV": -0.9}, "La 4f": {"electrons_per_atom": 0.2, "centre_eV": -1.57, "lower_mark_eV": -2.9, "upper_mark_eV": -0.5}, "F 2p": {"electrons_per_atom": 5.5, "centre_eV": -1.49, "lower_mark_eV": -2.9, "upper_mark_eV": -0.4}}, "shares_within_0.3_eV_of_the_valence_band_top_percent": {"F 2p": 97, "La 5d": 1, "the rest": 2}, "shares_within_0.3_eV_of_the_conduction_band_bottom_percent": {"La 4f": 96, "La 5d": 3, "F 2p": 1}, "shares_of_the_highest_filled_state_percent": {"F 2p": 98, "the rest": 2}, "shares_of_the_lowest_empty_state_percent": {"La 4f": 93, "La 5d": 6}}, "ground_state": {"method": "r²SCAN", "program": "our DFT code", "energy_above_hull_meV_per_atom": 95, "magnetic_order": "none"}, "notes_on_the_results": {"notes": ["The remaining notes are on the crystal's structure and ground state.", "The crystal lies 95 meV per atom above another structure of this formula, a measured one (COD 9017319) in space group P-3c1."]}, "run_times": {"this_property": ["Our DFT code, r²SCAN single point with density of states (8 atoms, 180 k-points, 1,848-point k-mesh for the density of states): 11 s on 16 vCPUs (AMD EPYC)."]}}